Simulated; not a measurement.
{"formula": "Ba2Pt3RuO12", "space_group": "R-3m", "property": "a calculation that gave no result", "of": {"calculation": "magnetocrystalline anisotropy", "settings": {"functional": "r2SCAN", "self-consistent": false}}, "method": {"name": "magnetocrystalline anisotropy, for the crystal as relaxed in r²SCAN", "program": "dft"}, "notes": ["The remaining notes are on the crystal's structure and ground state.", "Without a U, r²SCAN can turn an insulating oxide or halide with moments into a metal.", "The magnetic orders were compared without spin–orbit coupling, which is strong on Ru, and can change which is lowest.", "r²SCAN can give a metal moments that are too large, or that the real one lacks, and can choose the wrong order."], "structure": {"cell": {"a": 7.026, "c": 17.47}, "sites": [["Ba", "6c", 0, 0, 0.3528], ["Pt", "9d", 0.5, 0, 0.5], ["Ru", "3a", 0, 0, 0], ["O", "18h", 0.13, 0.87, 0.9419], ["O", "18h", 0.1343, 0.8657, 0.2041]], "relaxed_in": "r²SCAN", "starting_structure": "a calculated one from the Alexandria database"}, "ground_state": {"method": "r²SCAN", "program": "dft", "energy_above_hull_meV_per_atom": 62, "magnetic_order": "ferromagnetic"}, "notes_on_the_results": {"notes": ["The anisotropy is not settled, since the spins' response to spin–orbit coupling comes out unstable. An unstable response may be the method's fault, or the calculated collinear order may be no minimum."]}, "run_times": {"this_calculation": ["r²SCAN single point with force-theorem magnetic anisotropy, stopped by an error, 3 runs (18 atoms, 162 k-points, spin-polarised): 81 s to 2.8 min each on 16 vCPUs (AMD EPYC), summing to 5.8 min."]}}